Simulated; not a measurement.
{"formula": "RbB3O5", "space_group": "C2/c", "property": "Bader charges", "method": {"name": "r²SCAN, with Bader's analysis of the density", "program": "our DFT code", "known_error": "In our tests on over 100 crystals, our DFT code's and VASP's mean charges of an element differed by 0.01 e in the median, and by about 0.3 e at most, in perchlorates, where our DFT code's match a calculation with all the electrons."}, "notes": ["A Bader charge is not an oxidation state: in a salt it's usually smaller, and in an alloy it also counts how the atoms share the space.", "Our own script averages the atoms' charges, and gives any maximum of the density on a bond between two like atoms of a non-metal or metalloid to those atoms.", "The remaining notes are on the crystal's structure and ground state.", "A real form can lie above another if it is made at high pressure or temperature. DFT can also misrank two forms, as r²SCAN puts rutile above anatase, and hcp Co above bcc.", "The gap in r²SCAN is typically 20 to 30% too narrow, by our tests."], "structure": {"cell": {"a": 9.852, "b": 8.873, "c": 9.193, "beta": 103.88}, "sites": [["Rb", "8f", 0.078, 0.1549, 0.4464], ["B", "8f", 0.0738, 0.4616, 0.9325], ["B", "8f", 0.1801, 0.2512, 0.8204], ["B", "8f", 0.2026, 0.492, 0.2358], ["O", "8f", 0.0819, 0.4916, 0.0971], ["O", "8f", 0.0911, 0.3036, 0.9041], ["O", "8f", 0.1546, 0.4418, 0.3644], ["O", "8f", 0.1865, 0.099, 0.799], ["O", "8f", 0.2454, 0.1489, 0.2431]], "relaxed_in": "r²SCAN", "starting_structure": "a calculated one from the Materials Project"}, "values": {"mean_charges_e": {"Rb": 0.89, "B": 2.44, "O": -1.64}, "mean_basin_volumes_Å3": {"Rb": 24.2, "B": 1.3, "O": 13.9}}, "ground_state": {"method": "r²SCAN", "program": "our DFT code", "energy_above_hull_meV_per_atom": 11, "magnetic_order": "none"}, "notes_on_the_results": {"notes": ["The remaining notes are on the crystal's structure and ground state.", "The crystal lies 11 meV per atom above another structure of this formula, one from the Materials Project in space group P2_12_12_1."]}, "run_times": {"this_property": ["Our DFT code, r²SCAN single point with Bader charges (36 atoms, 128 k-points): 25 s on 16 vCPUs (AMD EPYC)."]}}